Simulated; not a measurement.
{"fragment": "AlCpCl2", "formula": "AlC5H5Cl2", "abbreviations": {"Cp": "cyclopentadienyl, C5H5"}, "face": "Al₃Ti(110)", "about": "Part of a network of reactions for the thermal atomic layer deposition of Al3Ti on itself. The slab was cut from the crystal at rev-vdW-DF2's lattice (a = 3.833, c = 8.610 Å), and is 8.1 Å thick, with its lowest 57% of atoms held and Al outermost. In rev-vdW-DF2 it had the lowest surface energy of 23 endings of 9 low-index faces that aren't polar, each in its smallest cell, at chemical potentials midway between those of the film's equilibria with its two neighbouring solids. In rev-vdW-DF2's tests of this slab with Cl, CO and an adatom, a finer k-mesh than the energies' moved an energy of adsorption by up to 0.03 eV (1.9%), a wider cell (where the site was the same) by 0.007 eV (0.5%), and more held layers by 0.07 eV (4.5%), where the percentages are of those energies' mean size.", "method": "Plane-wave PAW DFT. rev-vdW-DF2 made the structures and vibrations, from starts that learned potentials proposed, and r²SCAN+rVV10, optB88-vdW and RPBE are single points on those structures. optB88-vdW is close kin to rev-vdW-DF2, so their agreement shows little, and RPBE has no dispersion, so it binds large fragments too weakly. A star marks what is adsorbed. Each fragment is alone in its cell on a clean face, where a film that grows is crowded and rough. Energies are electronic, with no zero-point energy unless they say so. The slab is Al66Ti18, with its lowest 48 atoms held, in a cell of 1.40 nm² by 25 Å, with a dipole correction. Its k-mesh is 2×2 shifted for structures and 3×3 shifted for energies, which are extrapolated from a Gaussian smearing of 0.2 eV. Each energy had a search for lower electronic states. rev-vdW-DF2's also tested for a magnet, and the other methods have spin only where it found one. Free molecules and solids were relaxed in rev-vdW-DF2 too, in cells and meshes of their own, and each method has one cutoff for them and the slab. Atoms count as bonded within 1.22 times the sum of their covalent radii plus 0.1 Å, and hollows of different stacking aren't told apart. Wavenumbers are with the slab held still, so by the reduced mass the stretch of a bond to one of its atoms is too low, by up to about half where that atom is much the lighter.", "search": "The learned potential PET-MAD relaxed 112 starts, which were made by docking it at random sites. It then tried 96 changes to the lowest. Another learned potential relaxed 144 more starts. DFT relaxed 2 of the proposed structures.", "known_errors": ["Against 9 binding energies of H, O and small molecules on Ru, Rh and Ir, derived from measurements, the mean absolute error was 0.33 eV (29% of the mean size) in rev-vdW-DF2, 0.49 (43%) in r²SCAN+rVV10, 0.33 (29%) in optB88-vdW and 0.29 (25%) in RPBE. In rev-vdW-DF2, all of them were too strong. RPBE's error is mostly that of NH₃ and two alkanes, which it binds too weakly or not at all. In rev-vdW-DF2, 7 differences between them of over 0.2 eV (0.61 on average) were 25% off, and 100% had the right sign. So rev-vdW-DF2 missed our pass mark (0.2 eV and 25%, with differences under 50% off and 85% right in sign). Trends between faces are barely tested. No measured case had a halogen, a precursor or a large ligand, or was on Mo or a compound.", "In all 26 whole reactions that were checked against tabulated enthalpies (of metal halides, carbonyls and RuO₄), all four methods put the way from the gaseous precursor to the film too far uphill, by a mean 1.6 to 1.9 eV a molecule (47% to 57% of the mean size). Their spread doesn't show this error, and how it's shared among the steps is unknown.", "A random 75 early fragments were searched again, about three times as hard and from another seed. In rev-vdW-DF2 that found a state over 0.1 eV lower (3% of a mean formation energy) in 6 of them, by at most 0.8 eV. The larger ones among them had had about 50 to 65 starts on PET-MAD, where later ones have 112."], "first_starts_that_became_something_else_on_PET-MAD": {"AlCpCl* + Cl*": 10, "Al(Cp)* + 2 Cl*": 2, "Al(cyclo[CCHCHCHCH])Cl2* + H*": 1, "Al(cyclo[CCHCHCHCH])Cl* + Cl* + H*": 1}, "adsorption_energy_eV": {"reaction": "AlCpCl2(g) → AlCpCl2*", "rev-vdW-DF2": -2.19, "r²SCAN+rVV10": -2.14, "optB88-vdW": -2.18, "RPBE": -0.89, "range": "1.30 eV, 70% of their mean size (0.05 eV without RPBE)", "signs": "agree"}, "formation_energy_eV": {"reaction": "Al(solid) + 5 CH4(g) + 2 HCl(g) → AlCpCl2* + 8.5 H2(g)", "rev-vdW-DF2": 1.47, "r²SCAN+rVV10": 2.08, "optB88-vdW": 1.24, "RPBE": 3.53, "range": "2.29 eV, 110% of their mean size (0.84 eV without RPBE)", "signs": "agree"}, "desorption": {"about": "Whole, by detailed balance with an ideal gas, assuming that every collision sticks with no barrier, on 15 sites a nm². It may react sooner. The adsorbate's atoms vibrate harmonically on a rigid slab, with imaginary modes and those under 50 cm⁻¹ raised to that, which understates the entropy of what is loosely bound.", "°C": [200, 300, 400], "rev-vdW-DF2_zero_point_change_on_adsorbing_eV": -0.02, "free_energy_of_adsorption_at_10_Pa_eV": {"rev-vdW-DF2": [-0.83, -0.55, -0.28], "r²SCAN+rVV10": [-0.78, -0.5, -0.23], "optB88-vdW": [-0.82, -0.54, -0.27], "RPBE": [0.47, 0.74, 1.01]}, "log10_rate_constant_per_s": {"rev-vdW-DF2": [-5.0, -1.1, 1.6], "r²SCAN+rVV10": [-4.5, -0.7, 2.0], "optB88-vdW": [-4.9, -1.0, 1.7], "RPBE": [8.8, 10.3, 11.3], "range": [13.8, 11.4, 9.7], "range_without_RPBE": [0.5, 0.4, 0.4]}}, "in_rev-vdW-DF2": {"bonded": "Al to 4 Al and 1 Ti; Cl to 1 Al (×2)", "bonds_to_the_slab_Å": {"Al1–Ti(s)": [2.69], "Al1–Al(s)": [2.83, 2.83, 3.07, 3.08], "Cl12–Al(s)": [2.41], "Cl13–Al(s)": [2.41]}, "own_bonds_Å": {"Al1–C4": 2.15, "C2–C4": 1.44, "C4–C6": 1.44, "C6–C8": 1.4, "C2–C10": 1.4, "C8–C10": 1.44, "Al1–Cl12": 2.4, "Al1–Cl13": 2.4}, "bader_charge_e": -1.32, "bader_charges_e": {"Al1": 1.12, "C2": -0.1, "C4": -0.43, "C6": -0.1, "C8": -0.18, "C10": -0.18, "Cl12": -0.87, "Cl13": -0.87}, "work_function_eV": {"clean": 4.3, "with_it": 4.24}, "d_band_centre_of_the_bonded_atoms_when_clean_eV": 1.23, "largest_move_of_a_slab_atom_Å": 0.1, "wavenumbers_cm-1": "49 62 74 80 116 134 137 154 158 172 200 213 265 286 357 578 596 755 758 775 819 826 864 874 979 1000 1044 1051 1103 1236 1328 1361 1401 1441 3096 3104 3115 3126 3131", "structure_Å": "Al1 0.00 0.00 1.48; C2 1.16 2.05 2.93; H3 2.19 1.75 3.10; C4 0.00 1.24 3.22; H5 0.00 0.41 3.93; C6 -1.15 2.05 2.93; H7 -2.19 1.75 3.10; C8 -0.72 3.27 2.41; H9 -1.35 4.12 2.15; C10 0.72 3.27 2.41; H11 1.35 4.12 2.15; Cl12 1.66 -1.47 2.39; Cl13 -1.66 -1.46 2.39; Ti(s) 0.00 0.20 -1.20; Al(s) 1.39 2.35 0.06; Al(s) -1.42 -2.00 0.06; Al(s) -1.39 2.35 0.05; Al(s) 1.42 -2.00 0.06"}, "run_times": ["a search for a fragment's poses with the learned potential PET-MAD (97 atoms): 812 s on 16 vCPUs (Intel Xeon).", "relaxations with a learned potential, and not DFT (97 atoms): 30 s on one shared H100.", "rev-vdW-DF2 relaxation of a slab, 3 runs (84 to 97 atoms): 22 to 191 s each on 16 vCPUs (AMD EPYC).", "rev-vdW-DF2 single point on a slab, with a search for lower electronic states, 3 runs (84 to 97 atoms): 16 to 301 s each on 16 vCPUs (AMD EPYC, Intel Xeon).", "r²SCAN+rVV10 single point on a slab, with a search for lower electronic states, 2 runs (84 to 97 atoms): 87 to 171 s each on 16 vCPUs (AMD EPYC, Intel Xeon).", "optB88-vdW single point on a slab, with a search for lower electronic states, 2 runs (84 to 97 atoms): 23 to 34 s each on 16 vCPUs (AMD EPYC).", "RPBE single point on a slab, with a search for lower electronic states, 2 runs (84 to 97 atoms): 21 to 66 s each on 16 vCPUs (AMD EPYC, Intel Xeon).", "rev-vdW-DF2 force constants of an adsorbate by finite differences in the DFT code, 3 runs (97 atoms): 284 to 378 s each on 16 vCPUs (AMD EPYC)."]}